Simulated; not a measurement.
{"formula": "K6CdO4", "space_group": "P6_3mc", "property": "surface energy and band edges", "of": {"face": "(0 0 0 1)", "terminations": ["half a plane of K, with 3 K at 1.12 Å and O at 1.48 Å beneath it as cut", "half a plane of K, with Cd at 0.73 Å beneath it as cut"]}, "method": {"name": "r²SCAN on a slab", "program": "dft"}, "notes": ["The cut leaves half of one plane on each side, and a face that ends in a whole plane can have very different values.", "The cut breaks 16.2 K–O (2.68 to 3.08 Å) and 1.5 Cd–O (2.20 Å) bonds per nm², for the two new faces together.", "The slab's two sides differ, so its energy and stress are their means, and any pair of numbers is in the order of the terminations.", "The slab is bare and stoichiometric. A learned potential (PET-OMat) chose its cut and starting positions, from which r²SCAN relaxed it, with its middle held.", "The remaining notes are on the crystal's structure and ground state.", "The gap of an oxide of Zn, Cd, In or tetravalent Sn in r²SCAN is often half the real one."], "caution": "Some of these results are doubtful; see the notes after them.", "values": {"mean_surface_energy_J_per_m2": null, "ionisation_energy_eV": null, "electron_affinity_eV": null}, "structure": {"cell": {"a": 8.659, "c": 6.617}, "sites": [["K", "6c", 0.1439, 0.8561, 0], ["K", "6c", 0.4634, 0.5366, 0.3311], ["Cd", "2b", "1/3", "2/3", 0.7214], ["O", "2b", "1/3", "2/3", 0.0544], ["O", "6c", 0.192, 0.808, 0.61]], "relaxed_in": "r²SCAN", "starting_structure": "a calculated one from the Materials Project", "slab": {"atoms": 132, "thickness_A": 19.8, "surface_cell": {"a": 8.66, "b": 15.0, "gamma": 90.0}}}, "ground_state": {"method": "r²SCAN", "program": "dft", "energy_above_hull_meV_per_atom": 0, "magnetic_order": "none"}, "notes_on_the_results": {"notes": ["Those differ slightly, which adds to the error of any difference between the runs, and can by itself fail a check.", "More than 3.5 Å below the face, neighbouring atoms move 0.8 Å against each other as the slab relaxes, so it may no longer be a piece of this crystal. So its figures are unreliable, and none is given as a value."], "on_the_method": {"known_error": "None applies, since it gives no value."}}, "run_times": {"this_property": ["The learned potential PET-OMat, first guess at the structure, which DFT may not use (22 atoms): 11 s on 4 vCPUs (AMD EPYC).", "The learned potential PET-OMat, screening and relaxations of candidate slabs, 3 runs (at most 128 atoms): from 1.9 min (1 face) to 8.3 min (12 faces) on 16 vCPUs (AMD EPYC), summing to 13 min.", "r²SCAN relaxation in a fixed cell, 5 runs (cell with vacuum): from 29 s (44 atoms, 6 k-points, 6 steps) to 1.7 min (88 atoms, 4 k-points, 6 steps) on 16 vCPUs (AMD EPYC), summing to 5.1 min.", "r²SCAN single point, 10 runs: from 18 s (44 atoms, 24 k-points) to 10 min (132 atoms, 28 k-points, cell with vacuum) on 16 vCPUs, summing to 24 min.", "r²SCAN single point, 4 runs: from 18 s (22 atoms, 48 k-points) to 53 s (44 atoms, 4 k-points, cell with vacuum) on 4 vCPUs (AMD EPYC), summing to 2.4 min.", "r²SCAN single point with band energies, 2 runs (cell with vacuum): 77 s (66 atoms, 12 k-points, bands at 16 k-points) and 3.0 min (110 atoms, 8 k-points, bands at 14 k-points) on 16 vCPUs (AMD EPYC).", "r²SCAN single point with band energies (22 atoms, 36 k-points, bands at 1 k-point): 22 s on 4 vCPUs (AMD EPYC).", "HSE06 single point with band energies (22 atoms, 36 k-points, bands at 4 k-points): 82 s on 16 vCPUs (AMD EPYC).", "HSE06 single point, 2 runs (cell with vacuum): 54 s (44 atoms, 4 k-points) and 70 s (66 atoms, 2 k-points) on 16 vCPUs (AMD EPYC).", "r²SCAN relaxation in a fixed cell, 2 runs (132 atoms, cell with vacuum): 60 min (15 k-points, 5 steps) and 2.4 h (6 k-points, 14 steps) on 16 vCPUs (AMD EPYC).", "r²SCAN single point (132 atoms, 28 k-points, cell with vacuum): 16 min on 32 vCPUs (AMD EPYC).", "r²SCAN single point with band energies (132 atoms, 28 k-points, bands at 14 k-points, cell with vacuum): 31 min on 32 vCPUs (AMD EPYC).", "Together these used 93 vCPU-hours.", "These runs were for 3 cuts of its faces together."]}}